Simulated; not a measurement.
{"formula": "Sr2LaFe2O7", "space_group": "I4/mmm", "property": "magnetic ordering temperature, exchange couplings and magnons", "method": {"name": "r²SCAN linear response, with a classical Monte Carlo", "program": "The DFT code and UppASD 6.0.2"}, "notes": ["These values belong to the calculated collinear order, which may well not be the real one, and another order would have others.", "The spins are turned slightly, with all the electrons free to relax, and the energy is mapped on E = −Σ J e·e over pairs of unit vectors, so a positive J favours parallel spins.", "The response leaves out the U with which the crystal was relaxed.", "The model leaves out anisotropy, which can hold a collinear order against a small gain.", "The Curie–Weiss temperature is much rougher than an ordering temperature, and can have the wrong sign where couplings compete.", "A coupling's neighbours are the number of such pairs that an atom of its first site has, on average.", "An element's sites are numbered as they come in the structure.", "The remaining notes are on the crystal's structure and ground state.", "r²SCAN+U can choose the wrong magnetic order, or give one to a crystal that really has none."], "caution": "Some of these results are doubtful; see the notes after them.", "values": {"curie_temperature_K": null, "mean_field_temperature_K": null, "curie_weiss_temperature_K": 365, "model_keeps_the_order": false, "magnon_bandwidth_meV": null, "mean_spins_with_what_they_induce_μB": {"Fe": 4.36}, "chief_couplings": [{"pair": "Fe–Fe", "distance_Å": 3.88, "neighbours": 4, "J_meV": 24.0}, {"pair": "Fe–Fe", "distance_Å": 4.02, "neighbours": 1, "J_meV": 41.9}, {"pair": "Fe–Fe", "distance_Å": 5.49, "neighbours": 4, "J_meV": -1.1}, {"pair": "Fe–Fe", "distance_Å": 5.59, "neighbours": 4, "J_meV": 1.8}, {"pair": "Fe–Fe", "distance_Å": 7.76, "neighbours": 4, "J_meV": -12.2}, {"pair": "Fe–Fe", "distance_Å": 8.67, "neighbours": 8, "J_meV": 0.6}, {"pair": "Fe–Fe", "distance_Å": 8.67, "neighbours": 8, "J_meV": 0.0}]}, "structure": {"cell": {"a": 3.88, "c": 20.297}, "sites": [["Sr", "4e", 0, 0, 0.1838], ["La", "2a", 0, 0, 0], ["Fe", "4e", 0, 0, 0.401], ["O", "2b", 0, 0, 0.5], ["O", "4e", 0, 0, 0.3053], ["O", "8g", 0, 0.5, 0.0915]], "relaxed_in": "r²SCAN+U (U = 2.5 eV on Fe)", "starting_structure": "a calculated one, made by putting other elements into a structure from the Materials Project or the Crystallography Open Database and relaxing it with the learned potential PET-OMat"}, "ground_state": {"method": "r²SCAN+U", "program": "dft", "energy_above_hull_meV_per_atom": 7, "magnetic_order": "ferromagnetic", "kind_of_order_is_decided_in_this_method": false}, "notes_on_the_results": {"notes": ["An oxide or a halide without a gap is often a false metal, whose couplings can be far from the real crystal's.", "In this calculation it is a metal. The moments on O2 (0.19 μB) and O3 (0.19 μB) count as induced, and not as spins. Induced moments are by Hirshfeld's partitioning.", "All of one atom's couplings add up to: Fe +94.3 meV. The model fades them out between 12 and 24 Å, and each sum is of the faded ones, though the chief couplings are given whole.", "Cooled in UppASD, the model ends in a spiral or canted state, 11 meV per spin below this order. That gain is 19.0% of the cooled state's energy. In that state the Fe–Fe pairs at 3.88 Å that are parallel in this order have a mean cosine of +0.50, and the Fe–Fe pairs at 7.76 Å that are parallel in this order have a mean cosine of −0.50.", "In a classical Monte Carlo (UppASD) the cooled state orders at 158 K, against 450 K in mean field. Since that state isn't the collinear order that was calculated, neither of its temperatures is given as a value. Couplings from small turns may not hold so far from the calculated order, so they suggest only that turning some spins would lower it. In one direction its order has next to no stiffness, since its layers or chains are hardly coupled or since couplings cancel, and a lone layer or chain of such spins never quite orders. So the Monte Carlo's figure is only an estimate: the temperature at which the order spreads across the finite sample that was simulated, or across one of its layers. Whether and where the real crystal orders would depend on its anisotropy and on quantum fluctuations, which are left out.", "The response is on a k-mesh of 675 points, with a smearing of 0.1 eV.", "A metal's distant couplings converge slowly. In our test on 142 metals of up to 16 atoms, by the force theorem, a k-mesh 1.5 times as fine, with the couplings faded out by 36 Å, changed the mean-field temperature by a median 1%. It changed those stiffnesses and magnon speeds that we would give as values by a median 3%, and one in ten by over 14%, and it reversed the order's stability against small turns in 9 of the metals.", "The remaining notes are on the crystal's structure and ground state.", "The magnetic order is undecided, since the lowest states are too close to rank with confidence.", "The Fe ions lie on a symmetry axis and, by a rough count from the net moment, may have their d level partly filled, and no run started from a Jahn–Teller distortion that alternates from ion to ion. So r²SCAN+U could have missed a gap that needs such a distortion, or an order of the orbitals or charges.", "The crystal comes out as a metal with its U, which suits insulators: a U favours moments, and an order of charges or orbitals that would open a gap can be missed."]}, "run_times": {"this_property": ["r²SCAN single point (12 atoms, 100 k-points, spin-polarised, light settings): 17 s on 4 vCPUs (AMD EPYC).", "r²SCAN single point with exchange couplings (12 atoms, 675 k-points, spin-polarised): 7.9 min on 4 vCPUs (Intel Xeon).", "UppASD, classical Heisenberg Monte Carlo temperature scan with the model's ground state (2 spins and 768 couplings per cell, supercells of some thousands of spins): 8.8 min on 2 vCPUs (AMD EPYC).", "Together these used 50 vCPU-minutes."]}}